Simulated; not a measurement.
{"formula": "K3UO4", "space_group": "P2/c", "property": "refractive index and optical absorption", "method": {"name": "r²SCAN+U by independent particles, moved to HSE06's gap, without excitons, local fields, phonons or spin–orbit coupling", "program": "dft", "known_error": "We have no test on magnets, and in our tests on 54 other crystals with direct gaps over 1.2 eV, it missed the refractive index measured below the gap by 3% on average."}, "notes": ["In a magnet one shift for all transitions is crude, and those within an ion's own shell, which colour many such crystals, are missing. With uranium, spin–orbit coupling could lower the edge by anything from almost nothing to about 1.2 eV, and no value from this spectrum is corrected for that. If p, d or f levels of uranium form a band edge, spin–orbit coupling mixes them, which can brighten a weak or forbidden transition, though not one that parity forbids, and can shrink the spread between polarisations. r²SCAN+U misplaces the f levels of uranium, so the transitions from or to them are unreliable.", "Spin–orbit coupling, which is left out, splits a partly filled f shell, and may change the gap and this spectrum markedly.", "The onsets share the error of HSE06's gap. We have no test on such magnets, and in our tests on four magnetic dioxides of actinides HSE06 missed the measured gap by 0.3 eV on average.", "Coordinates of k are in the reciprocal axes of the conventional cell.", "The remaining notes are on the crystal's structure and ground state.", "The ground state's moments on uranium are the spins alone, without the orbital moments that spin–orbit coupling brings. The real moments on uranium, and their order, may be quite different, or they may vanish.", "In our tests on UO₂, CeO₂ and CeF₃, the gap in r²SCAN+U was about 1 to 3 eV too narrow (against the measured gaps in Chen and Kaltsoyannis, J. Phys. Chem. C 126, 11426, 2022; Lukens et al., Chemical Science, 2023; and Itoh et al., Journal of Luminescence, 2009).", "With spin–orbit coupling a gap in r²SCAN+U is usually too narrow, so it needn't be nearer the real one than the gap without.", "r²SCAN+U can choose the wrong magnetic order, or give one to a crystal that really has none."], "caution": "The crystal's structure or ground state is in some doubt; see the notes after the results.", "values": {"refractive_index_at_long_wavelengths": 1.77, "electronic_permittivity": 3.15, "refractive_index_at_589_nm": 1.81, "refractive_index_at_589_nm_by_polarisation": {"at 13° from a": 1.76, "along b": 1.82, "at 33° from c": 1.84}, "birefringence_at_long_wavelengths": 0.075, "birefringence_at_589_nm": 0.081, "abbe_number": 36, "onset_of_direct_absorption_at_1_per_μm_eV": 4.8, "onset_above_band_gap_eV": 1.09, "onset_of_direct_absorption_at_10_per_μm_eV": 5.39, "direct_absorption_at_589_nm_per_μm": 0, "efficiency_of_an_ideal_solar_cell_0.5_μm_thick_by_direct_absorption_percent": 0.0}, "structure": {"cell": {"a": 6.566, "b": 7.454, "c": 6.217, "beta": 109.37}, "sites": [["K", "2e", 0, 0.1215, 0.25], ["K", "2e", 0, 0.6229, 0.25], ["K", "2f", 0.5, 0.3855, 0.25], ["U", "2f", 0.5, 0.8807, 0.25], ["O", "4g", 0.2913, 0.3128, 0.5605], ["O", "4g", 0.3185, 0.0898, 0.0052]], "relaxed_in": "r²SCAN+U (U = 1 eV on uranium)", "starting_structure": "a guess, made by putting other elements into another crystal's structure, and relaxing or resizing it with learned potentials"}, "ground_state": {"method": "r²SCAN+U", "program": "dft", "energy_above_hull_meV_per_atom": 0, "magnetic_order": "antiferromagnetic"}, "notes_on_the_results": {"notes": ["Every transition is moved up by 1.34 eV, which makes the least direct gap 3.72 eV, as in HSE06. That is also its band gap, to within 0.02 eV.", "The transition across r²SCAN+U's least direct gap, at the zone-boundary point k = (0.5, 0, 0), is forbidden or nearly so: its Kane energy 2|p|²/m is under 0.01 eV. No transition at that point up to 3.0 eV higher has a mean Kane energy of 1 eV.", "Direct absorption that is under 1 per μm, but can still matter in a thick piece, begins at the least direct gap of 3.72 eV.", "Some polarisation reaches 1 per μm at 3.97 eV, and each has done so by 4.85 eV. But they don't all reach it at once until 5.21 eV.", "Up to 11 eV, the mean ε₂, smoothed by 0.1 eV, has peaks of 2.4 at 6.4 eV, 3.5 at 7.5 eV and 2.8 at 9.2 eV.", "The remaining notes are on the crystal's structure and ground state.", "Learned potentials relaxed some other structures of this formula and put them higher, and DFT didn't calculate them, so one may still be lower."]}, "run_times": {"this_property": ["HSE06 single point with band energies, 2 runs (16 atoms, 36 k-points, bands at 6 k-points, spin-polarised): 4.0 to 7.8 min each on 16 vCPUs.", "PBEsol+U single point, 2 runs (16 atoms, 8 k-points, spin-polarised): 19 to 24 s each on 4 vCPUs (Intel Xeon).", "PBEsol+U search for the lowest filling of the orbitals (16 atoms, 8 k-points, spin-polarised, light settings): 21 s on 4 vCPUs (Intel Xeon).", "r²SCAN+U single point with independent-particle optics, 2 runs (16 atoms, 144 k-points, spin-polarised): 90 s (1 k-point for the optics, 49 empty bands) and 11 min (82 empty bands, k·p interpolation between the k-points) on 16 vCPUs.", "Together these used 6.5 vCPU-hours."]}}